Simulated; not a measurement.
{"formula": "PbBrCl", "space_group": "R-3m", "property": "electric field gradients and quadrupole couplings", "method": {"name": "r²SCAN+rVV10", "program": "dft", "known_error": "In our tests on 74 crystals, 83 quadrupole couplings of various elements lay typically 10% from the measured ones, and within 25% four times in five, though small ones can be far off."}, "notes": ["The gradients are for atoms at rest. Vzz is the tensor's principal value of largest size. A coupling is the size of eQVzz/h, for the isotope's tabulated quadrupole moment Q (Stone, IAEA, INDC(NDS)-0833, 2021). A site's number counts its element's sites in the structure's order.", "Spin–orbit coupling is left out, which can move the gradients at and beside Pb. In our tests it moved some heavy elements' by next to nothing, and Bi's in Bi₂Se₃ by over half.", "We haven't compared a gradient at Pb1 and Pb2 with measurement, so the known error doesn't cover it.", "The remaining notes are on the crystal's structure and ground state.", "Without spin–orbit coupling, the gap in r²SCAN+rVV10 of a halide of Tl or Pb is typically about 10% too narrow.", "With spin–orbit coupling a gap in r²SCAN+rVV10 is usually too narrow, so it needn't be nearer the real one than the gap without."], "caution": "The crystal's structure or ground state is in some doubt; see the notes after the results.", "structure": {"cell": {"a": 4.395, "c": 35.242}, "sites": [["Pb", "3a", 0, 0, 0], ["Pb", "3b", 0, 0, 0.5], ["Br", "6c", 0, 0, 0.214], ["Cl", "6c", 0, 0, 0.3741]], "relaxed_in": "r²SCAN+rVV10", "starting_structure": "a calculated one from the Open Quantum Materials Database"}, "values": {"sites": {"Pb1": {"Vzz_1e21_V_per_m2": 12.4, "asymmetry": 0.0}, "Pb2": {"Vzz_1e21_V_per_m2": 5.68, "asymmetry": 0.0}, "Br": {"Vzz_1e21_V_per_m2": -1.56, "asymmetry": 0.0, "isotope": "79Br", "quadrupole_coupling_size_MHz": 11.7, "highest_NQR_line_MHz": 5.83}, "Cl": {"Vzz_1e21_V_per_m2": -2.77, "asymmetry": 0.0, "Vzz_axis": "along c", "isotope": "35Cl", "quadrupole_coupling_size_MHz": 5.47, "highest_NQR_line_MHz": 2.73}}}, "ground_state": {"method": "r²SCAN+rVV10", "program": "dft", "energy_above_hull_meV_per_atom": 86, "magnetic_order": "none"}, "notes_on_the_results": {"notes": ["By Löwdin's projections, Cl's p orbital along the axis of Vzz holds 1.87 electrons, and the two across it 1.80 each on average. These counts move charge from anions to cations, so they compare only between sites with like neighbours, and to about 0.03 electron. In our tests an imbalance of under 0.2 electron followed the gradient poorly.", "The remaining notes are on the crystal's structure and ground state.", "The crystal lies 86 meV per atom above another structure of this formula, one from the Materials Project in space group Pnma."]}, "run_times": {"this_property": ["r²SCAN+rVV10 single point with electric field gradients (6 atoms, 242 k-points): 7 s on 4 vCPUs (AMD EPYC).", "r²SCAN+rVV10 single point (6 atoms, 242 k-points): 6 s on 4 vCPUs (AMD EPYC).", "Together these used 52 vCPU-seconds."]}}